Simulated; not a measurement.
{"formula": "InRh5S8", "space_group": "F-43m", "property": "magnetic moments under pressure", "method": {"name": "r²SCAN, from cells of slightly less and more volume with the shape and atoms relaxed, at 0 K", "program": "dft", "known_error": "In our tests of r²SCAN on three strongly magnetic metals, the net moment's fall with pressure was within 12% of the measured one in two of them, but three times too small in YFe₂, and in 29 crystals whose d ln m/d ln V was 1 or more, another meta-GGA found no magnetic order in half, and typically differed by a factor of two in the rest."}, "notes": ["The remaining notes are on the crystal's structure and ground state.", "r²SCAN can give a metal moments that are too large, or that the real one lacks, and can choose the wrong order."], "caution": "Some of these results are doubtful; see the notes after them.", "structure": {"cell": {"a": 10.049}, "sites": [["In", "4a", 0, 0, 0], ["Rh", "4c", 0.25, 0.25, 0.25], ["Rh", "16e", 0.6226, 0.6226, 0.6226], ["S", "16e", 0.3865, 0.3865, 0.3865], ["S", "16e", 0.8586, 0.8586, 0.8586]], "relaxed_in": "r²SCAN", "starting_structure": "a calculated one from the Alexandria database"}, "values": {"log_moment_slope_with_log_volume": 0.14, "hydrostatic_bulk_modulus_GPa": 115}, "ground_state": {"method": "r²SCAN", "program": "dft", "energy_above_hull_meV_per_atom": 57, "magnetic_order": "ferromagnetic"}, "notes_on_the_results": {"notes": ["With 2% less and more volume (steps of 0.02 in ln V), and the shape and atoms relaxed, in the same magnetic order, the pressure changes by +2.42 and −2.19 GPa, which is a bulk modulus of 115 GPa.", "The integral of the spin density's size, which is 0.15 μB per atom, changes by −0.28% when squeezed and by +0.26% when stretched, so d ln m/d ln V is 0.14. The net moment doesn't change.", "Its elastic constants didn't settle whether the structure is mechanically stable, and these results are for it with its symmetry kept.", "The remaining notes are on the crystal's structure and ground state.", "A distortion to a lower symmetry strains the crystal by up to 1.9% and shifts atoms by up to 0.08 Å, which is averaged out in the structure that is given.", "The ground state's bands, in r²SCAN, touch or overlap only slightly, and that functional can close a real gap.", "The ground state leaves out spin–orbit coupling, which is strong on Rh, and can change or remove the moments, and with them the order and any gap."]}, "run_times": {"this_property": ["r²SCAN relaxation in a fixed cell, 7 runs (14 atoms, 7×7×7 k-mesh, spin-polarised): from 54 s (3 steps) to 2.1 min (5 steps) on 16 vCPUs (AMD EPYC), summing to 12 min."]}}